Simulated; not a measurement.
{"formula": "Mn3RhAs4", "space_group": "P2/m", "property": "magnetic moments under pressure", "method": {"name": "r²SCAN, from cells of slightly less and more volume with the shape and atoms relaxed, at 0 K", "program": "dft", "known_error": "In our tests of r²SCAN on three strongly magnetic metals, the net moment's fall with pressure was within 12% of the measured one in two of them, but three times too small in YFe₂, and in 29 crystals whose d ln m/d ln V was 1 or more, another meta-GGA found no magnetic order in half, and typically differed by a factor of two in the rest."}, "notes": ["r²SCAN can give V, Cr or Mn moments that are too large, or that the real metal lacks, and may then make it far too soft. In one test, on ten metals in which a third or more of the atoms were of those elements and had at least 1 μB, three bulk moduli were 24 to 43% below the measured ones, and the rest within 18%.", "The remaining notes are on the crystal's structure and ground state.", "r²SCAN can give a metal moments that are too large, or that the real one lacks, and can choose the wrong order.", "r²SCAN's large moments on Mn made several metals' volumes over 5% too large in our tests."], "caution": "The crystal's structure or ground state is in some doubt; see the notes after the results.", "values": {"log_moment_slope_with_log_volume": 0.74, "hydrostatic_bulk_modulus_GPa": 88.4}, "structure": {"cell": {"a": 5.609, "b": 3.793, "c": 6.5, "beta": 90.16}, "sites": [["Mn", "1a", 0, 0, 0], ["Mn", "1d", 0.5, 0, 0], ["Mn", "1f", 0, 0.5, 0.5], ["Rh", "1h", 0.5, 0.5, 0.5], ["As", "2m", 0.2648, 0, 0.3374], ["As", "2n", 0.257, 0.5, 0.8333]], "relaxed_in": "r²SCAN", "starting_structure": "a calculated one from the Open Quantum Materials Database"}, "ground_state": {"method": "r²SCAN", "program": "dft", "energy_above_hull_meV_per_atom": 47, "magnetic_order": "ferromagnetic"}, "notes_on_the_results": {"notes": ["With 2% less and more volume (steps of 0.02 in ln V), and the shape and atoms relaxed, in the same magnetic order, the pressure changes by +1.78 and −1.75 GPa, which is a bulk modulus of 88.4 GPa. Each 1% of volume changes a by 0.35%, b by 0.29% and c by 0.35%, and the angles too.", "The integral of the spin density's size, which is 1.64 μB per atom, changes by −1.60% when squeezed and by +1.36% when stretched, so d ln m/d ln V is 0.74. The net moment changes by −0.152 and +0.092 μB per formula unit.", "The remaining notes are on the crystal's structure and ground state.", "The crystal's relaxation moved far from the starting structure.", "The crystal's relaxation began in space group Pm with 8 atoms in the primitive cell, and ended within 0.03 Å of the higher symmetry of space group P2/m."]}, "run_times": {"this_property": ["r²SCAN relaxation in a fixed cell, 7 runs (8 atoms, 648 k-points, spin-polarised): from 52 s (3 steps) to 2.5 min (4 steps) on 16 vCPUs, summing to 10 min."]}}